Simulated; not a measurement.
{"formula": "C5H6NO7V3", "space_group": "P2_1", "property": "orbital make-up of the electronic states", "method": {"name": "r²SCAN+rVV10, with Löwdin's projections of the states", "program": "our DFT code", "known_error": "In our tests on 61 crystals, our DFT code and VASP agreed within 0.05 eV on a centre and 1 point on a share nine times in ten, but another choice of orbitals often changes a share by 10 to 60% of itself, and typically moves a centre by 0.1 eV, or by 0.3 for an early metal's d and 0.7 for a metal's p."}, "notes": ["Our DFT code projects the states on free atoms' orbitals, made orthogonal by Löwdin's method, and our own script averages over energy, so counts and shares are approximate.", "A shell's centre is the mean energy of the middle 80% of its filled states, over all its element's atoms, and its marks are the means around their 10% and 90% points. Its count includes its share of the bonds, so a formally empty shell has one too.", "Energies are from the valence-band top, and states are counted down to −12 eV. A shell may have gaps between its marks, so its centre is a mean and needn't be a level. Weight in a distant band can pull a mark far out, and the centre too.", "The shares of the highest filled and the lowest empty state are means over any states that are degenerate with them. Those within 0.3 eV can differ, since a flatter band nearby can outweigh that state.", "The rest of the states lies in shells that aren't named, such as most elements' outer s, or in no orbital, as between the atoms. Most metals' empty p shells aren't projected on, so their neighbours' counts and shares take in part of that weight.", "The remaining notes are on the crystal's structure and ground state.", "Without a U, the gap in r²SCAN+rVV10 of a compound with moments on an open d shell can be several times too narrow.", "r²SCAN+rVV10 can choose the wrong magnetic order, or give one to a crystal that really has none."], "caution": "Some of these results are doubtful; see the notes after them.", "values": {"filled_shells": {"N 2p": {"electrons_per_atom": 2.8, "centre_eV": -7.46, "lower_mark_eV": -10.9, "upper_mark_eV": -3.9}, "H 1s": {"electrons_per_atom": 0.6, "centre_eV": -7.38, "lower_mark_eV": -10.3, "upper_mark_eV": -5.2}, "V 3d": {"electrons_per_atom": 3.0, "centre_eV": -4.37, "lower_mark_eV": -6.5, "upper_mark_eV": -0.2}, "C 2p": {"electrons_per_atom": 2.6, "centre_eV": -6.23, "lower_mark_eV": -9.2, "upper_mark_eV": -3.1}, "O 2p": {"electrons_per_atom": 4.8, "centre_eV": -4.46, "lower_mark_eV": -6.4, "upper_mark_eV": -3.0}}, "shares_within_0.3_eV_of_the_valence_band_top_percent": {"V 3d": 86, "O 2p": 12, "the rest": 2}, "shares_within_0.3_eV_of_the_conduction_band_bottom_percent": {"V 3d": 72, "O 2p": 20, "C 2p": 4, "N 2p": 1, "the rest": 3}, "shares_of_the_highest_filled_state_percent": {"V 3d": 87, "O 2p": 12, "the rest": 1}, "shares_of_the_lowest_empty_state_percent": {"V 3d": 74, "O 2p": 22, "C 2p": 1, "the rest": 3}}, "structure": {"cell": {"a": 7.465, "b": 6.599, "c": 9.962, "beta": 98.46}, "sites": [["N", "2a", 0.1465, 0.015, 0.1833], ["H", "2a", 0.0889, 0.3075, 0.1193], ["H", "2a", 0.0837, 0.0377, 0.2686], ["H", "2a", 0.2382, 0.2602, 0.9092], ["H", "2a", 0.2103, 0.7216, 0.2467], ["H", "2a", 0.3748, 0.9212, 0.8724], ["H", "2a", 0.3632, 0.6489, 0.0436], ["V", "2a", 0.1377, 0.0503, 0.5628], ["V", "2a", 0.2716, 0.5442, 0.6395], ["V", "2a", 0.4627, 0.3283, 0.4404], ["C", "2a", 0.1511, 0.1669, 0.0944], ["C", "2a", 0.2339, 0.1375, 0.981], ["C", "2a", 0.2222, 0.8334, 0.169], ["C", "2a", 0.3109, 0.9495, 0.9617], ["C", "2a", 0.3057, 0.7965, 0.0569], ["O", "2a", 0.0115, 0.5438, 0.5872], ["O", "2a", 0.0268, 0.061, 0.6878], ["O", "2a", 0.2768, 0.8269, 0.579], ["O", "2a", 0.2762, 0.2708, 0.561], ["O", "2a", 0.3013, 0.5322, 0.8012], ["O", "2a", 0.3617, 0.4159, 0.2998], ["O", "2a", 0.5023, 0.542, 0.5716]], "relaxed_in": "r²SCAN+rVV10", "starting_structure": "a measured one from the Crystallography Open Database"}, "ground_state": {"method": "r²SCAN+rVV10", "program": "our DFT code", "energy_above_hull_meV_per_atom": 144, "magnetic_order": "antiferromagnetic"}, "notes_on_the_results": {"notes": ["What a shell has below the lowest energy that is counted, as in the 2s bands of N, O and F, is left out, so its count can be short. That limit may run through a band here, so the marks and centres of N 2p and H 1s may depend on it."]}, "run_times": {"this_property": ["Our DFT code, r²SCAN+rVV10 single point with density of states (88 atoms, 36 k-points, 216-point k-mesh for the density of states, spin-polarised): 20 min on 16 vCPUs (AMD EPYC)."]}}